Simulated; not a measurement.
{"formula": "C14H8S4", "space_group": "P2/c", "property": "relaxed structure and formation energy", "method": {"name": "r²SCAN+rVV10", "program": "dft", "known_error": "On molecular and organic crystals with hydrogen in our tests, none with a Hubbard U, it put 14 formation energies 0.1 eV per atom below their measured enthalpies, and made volumes 5% too small, on average. Its competing phases and elements may have used any of our builds. Put on one zero, their energies agreed within 0.13 meV per atom in nine of ten, but about one magnetic run in fifty ended in another state."}, "notes": ["The hull is built from a list of measured and predicted phases of these elements, in the same method. Most of those were relaxed by a learned potential and then loosely by DFT, which in a few left the potential's cell as it was.", "The formation energy leaves out zero-point energy, which matters with so much hydrogen.", "The cohesive energy is relative to free atoms, and not to free molecules.", "An organic compound can lie far above the hull and still keep, since its bonds change only over high barriers.", "The groups are judged by their atoms' distances, and leave out bonds to metals.", "A label such as C1 counts that element's sites, in the structure's order.", "The formation energy is relative to graphite, H₂ molecules and orthorhombic S₈.", "Our list of phases has no other structure of this formula, so none was compared.", "In a crystal of molecules, the gap in r²SCAN+rVV10 was typically 35 to 45% narrower than by G₀W₀ in our tests."], "values": {"formation_energy_eV_per_atom": 0.112, "energy_above_hull_meV_per_atom": 211, "cohesive_energy_eV_per_atom": 5.23, "band_gap_eV": 2.33, "gap_is_direct": false, "least_direct_gap_eV": 2.47, "density_g_per_cm3": 1.62, "volume_Å3_per_atom": 12.03, "magnetic_order": "none", "covalent_groups_of_non_metals_per_formula_unit": {"C14H8S4": 1}, "dimensions_of_bonding": 0, "is_polar": false, "nearest_neighbours_Å": {"C–H": 1.08, "C–C": 1.35, "C–S": 1.75}, "neighbours": {"C1": "1 C at 1.35 Å and 2 S at 1.75 and 1.76 Å", "C2 and C4": "2 C at 1.39 to 1.40 Å (120° apart) and 1 S at 1.77 Å", "C3, C5, C6 and C7": "1 H at 1.08 Å and 2 C at 1.39 Å (C–C–C 120°)", "H1, H2, H3 and H4": "1 C at 1.08 Å", "S1 and S2": "2 C at 1.75 to 1.77 Å (101° apart)"}, "lowest_mixture_of_other_formulas": [{"formula": "C", "share_of_atoms": 0.462}, {"formula": "CH4", "space_group": "I-43m", "share_of_atoms": 0.385, "formation_energy_eV_per_atom": -0.258, "structure_is_from": "the Materials Project"}, {"formula": "S", "share_of_atoms": 0.154}], "energy_above_that_mixture_meV_per_atom": 211}, "structure": {"cell": {"a": 7.219, "b": 8.468, "c": 10.987, "beta": 111.31}, "sites": [["C", "4g", 0.0223, 0.0618, 0.0413], ["C", "4g", 0.206, 0.2538, 0.6543], ["C", "4g", 0.2225, 0.4067, 0.7034], ["C", "4g", 0.2528, 0.1251, 0.7398], ["C", "4g", 0.2921, 0.431, 0.8377], ["C", "4g", 0.3154, 0.1499, 0.8738], ["C", "4g", 0.3377, 0.3031, 0.9226], ["H", "4g", 0.1801, 0.506, 0.6366], ["H", "4g", 0.306, 0.4495, 0.3749], ["H", "4g", 0.3467, 0.0495, 0.9393], ["H", "4g", 0.3888, 0.3211, 1.0273], ["S", "4g", 0.1329, 0.2272, 0.4837], ["S", "4g", 0.2404, 0.0706, 0.1808]], "relaxed_in": "r²SCAN+rVV10", "before_relaxation": {"source": "a measured one from the Crystallography Open Database", "space_group": "P2/c", "cell": {"a": 7.45, "b": 8.446, "c": 11.293, "beta": 112.93}, "sites": [["C", "4g", 0.0219, 0.0605, 0.0414], ["C", "4g", 0.205, 0.2558, 0.6496], ["C", "4g", 0.22, 0.4098, 0.6942], ["C", "4g", 0.2517, 0.1301, 0.7347], ["C", "4g", 0.286, 0.4357, 0.8262], ["C", "4g", 0.3117, 0.1582, 0.8666], ["C", "4g", 0.332, 0.3116, 0.9101], ["H", "4g", 0.1865, 0.4945, 0.637], ["H", "4g", 0.2988, 0.4613, 0.3575], ["H", "4g", 0.3375, 0.0742, 0.9241], ["H", "4g", 0.3777, 0.3312, 0.998], ["S", "4g", 0.1338, 0.224, 0.4821], ["S", "4g", 0.2381, 0.0682, 0.1801]]}}, "measured": ["Measured at an unlisted temperature: a = 7.450 Å, b = 8.446 Å, c = 11.293 Å and β = 112.93° (Sun et al., RSC Adv., 2016; COD 7226275). The relaxed volume is 4.4% smaller. In the measured cell, the relaxed fractional coordinates put every atom but H within 0.15 Å of its measured place, and every H within 0.32 Å. A measured place of H is often rough, above all where it was found with X-rays, which hardly see H and put it too near the atom that it is bonded to."], "notes_on_the_results": {"notes": ["DFT reaches this structure both by itself and after a learned potential has taken the relaxation's first steps. No distortion of lower symmetry was looked for, except any that an order of spins or orbitals brings, so the crystal may be unstable against one.", "The strongest bonds, judged by their lengths, form separate C₁₄H₈S₄ groups, and the shortest contact between those is H–H at 2.29 Å. Between atoms other than H it is C–C at 3.35 Å.", "No moments survive from a start with parallel spins.", "The band gap is indirect, from the zone-boundary point k = (0, 0.5, 0) to the zone-boundary point k = (0.5, 0.5, 0). The least direct gap lies at the zone-boundary point k = (0.5, 0.5, 0). Here k is in the reciprocal axes of the conventional cell."]}, "run_times": {"relaxation_and_ground_state": ["The learned potential PET-MAD, first guess at the structure, which DFT may not use (52 atoms): 41 s on 4 vCPUs (AMD EPYC).", "r²SCAN+rVV10 single point, 2 runs (52 atoms, 18 k-points, spin-polarised): 15 to 16 s each on 16 vCPUs (Intel Xeon).", "r²SCAN+rVV10 relaxation, 3 runs (52 atoms): from 22 s (12 k-points, 9 steps) to 38 s (18 k-points, 12 steps) on 16 vCPUs (Intel Xeon), summing to 90 s.", "r²SCAN+rVV10 single point with band energies, 2 runs (52 atoms, 20 k-points): 11 s (bands at 11 k-points) and 26 s (bands at 50 k-points) on 16 vCPUs (Intel Xeon).", "Together these used 45 vCPU-minutes."]}}